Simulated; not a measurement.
{"formula": "BaMgS2", "space_group": "Pnma", "property": "electronic permittivity and Born charges", "method": {"name": "HSE06 perturbation theory, with the ions held, on the structure from r²SCAN+rVV10", "program": "dft", "known_error": "In our tests of HSE06 on 19 crystals without moments, the electronic permittivity was typically 2% from the measured one, and at worst 35% too low."}, "notes": ["The indices and the reflectance, at normal incidence, hold well below the gap and above the vibrations, and the polarisability is by Clausius and Mossotti's relation. A single permittivity is a mean over directions, and the single index and the reflectance follow from the mean electronic permittivity. The principal indices are listed lowest first, and the birefringence is their spread.", "Tensors have x along a and y in the plane of a and b, and a Born tensor is that of the atom at its site's listed position, with a row for each direction of the field. An element's sites are numbered in the structure's order.", "The structure's stability wasn't tested in HSE06.", "The remaining notes are on the crystal's structure and ground state.", "The gap in r²SCAN+rVV10 is typically 20 to 30% too narrow, by our tests."], "values": {"electronic_permittivity": 4.34, "refractive_index": 2.08, "principal_refractive_indices": [2.07, 2.089, 2.092], "birefringence": 0.022, "reflectance_below_the_gap": 0.124, "electronic_polarisability_Å3_per_formula_unit": 13.1, "electronic_permittivity_tensor": [[4.29, 0, 0], [0, 4.38, 0], [0, 0, 4.37]], "born_charges_e": [{"site": "Ba", "mean": 2.61, "tensor": [[2.48, 0, 0.06], [0, 2.69, 0], [0.05, 0, 2.68]]}, {"site": "Mg", "mean": 1.92, "tensor": [[1.87, 0, -0.08], [0, 1.93, 0], [-0.07, 0, 1.97]]}, {"site": "S1", "mean": -2.28, "tensor": [[-2.56, 0, -0.1], [0, -1.99, 0], [-0.07, 0, -2.28]]}, {"site": "S2", "mean": -2.26, "tensor": [[-1.78, 0, -0.06], [0, -2.64, 0], [-0.07, 0, -2.37]]}]}, "structure": {"cell": {"a": 7.192, "b": 4.126, "c": 14.019}, "sites": [["Ba", "4c", 0.1885, 0.25, 0.1308], ["Mg", "4c", 0.2917, 0.25, 0.8666], ["S", "4c", 0.0515, 0.25, 0.7421], ["S", "4c", 0.2543, 0.25, 0.4584]], "relaxed_in": "r²SCAN+rVV10", "starting_structure": "a calculated one from the Open Quantum Materials Database"}, "ground_state": {"method": "r²SCAN+rVV10", "program": "dft", "energy_above_hull_meV_per_atom": 19, "magnetic_order": "none"}, "run_times": {"this_property": ["HSE06 single point (16 atoms, 12 k-points): 18 s on 16 vCPUs (Intel Xeon).", "HSE06 DFPT permittivity and Born charges with their ground state (16 atoms, 12 k-points, 240-point k-mesh for the field's response in a reduced basis, 6-point k-mesh for the exact exchange in that response): 64 min on 32 vCPUs (Intel Xeon).", "Together these used 34 vCPU-hours."]}}